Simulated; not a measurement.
{"formula": "CoRuS4", "space_group": "P2_1/c", "property": "electric field gradients and quadrupole couplings", "method": {"name": "r²SCAN", "program": "dft", "known_error": "In our tests on 74 crystals, none a known magnet or with a U, 83 quadrupole couplings lay typically 10% from the measured ones, but small ones can be far off, and in four salts with nearly degenerate d orbitals Fe's Mössbauer splittings were mostly 1.6 to 3 times too large."}, "notes": ["The gradients are for atoms at rest. Vzz is the tensor's principal value of largest size. A coupling is the size of eQVzz/h, for the isotope's tabulated quadrupole moment Q (Stone, IAEA, INDC(NDS)-0833, 2021). A site's number counts its element's sites in the structure's order.", "The gradients are those of the magnetic state, whose order, uneven filling of the orbitals or slight distortion can give a site a gradient or an asymmetry that the structure's symmetry forbids. Where it makes a site's atoms differ, the largest is given. An NQR line leaves out the hyperfine field of that order, which would split it.", "The remaining notes are on the crystal's structure and ground state.", "Without a U, r²SCAN can turn an insulating sulfide or selenide with moments into a metal, as r²SCAN did GaV₄S₈ in our tests, though most such metals had no gap in HSE06 either.", "r²SCAN can give a metal moments that are too large, or that the real one lacks, and can choose the wrong order."], "caution": "Some of these results are doubtful; see the notes after them.", "values": {"sites": {"Co": {"Vzz_1e21_V_per_m2": -2.92, "asymmetry": 0.47, "Vzz_axis": "at 74° to its shortest bond (to S)", "isotope": "59Co", "quadrupole_coupling_size_MHz": 29.7, "highest_NQR_line_MHz": 6.21}, "Ru": {"Vzz_1e21_V_per_m2": -3.31, "asymmetry": 0.62, "isotope": "101Ru", "quadrupole_coupling_size_MHz": 36.8, "highest_NQR_line_MHz": 10.4}, "S1": {"Vzz_1e21_V_per_m2": 17.4, "asymmetry": 0.04, "isotope": "33S", "quadrupole_coupling_size_MHz": 29.1, "highest_NQR_line_MHz": 14.6}, "S2": {"Vzz_1e21_V_per_m2": 16.5, "asymmetry": 0.07, "isotope": "33S", "quadrupole_coupling_size_MHz": 27.7, "highest_NQR_line_MHz": 13.9}}}, "structure": {"cell": {"a": 5.559, "b": 5.601, "c": 5.617, "beta": 90.64}, "sites": [["Co", "2a", 0, 0, 0], ["Ru", "2d", 0.5, 0, 0.5], ["S", "4e", 0.1077, 0.1111, 0.6082], ["S", "4e", 0.3866, 0.6097, 0.6098]], "relaxed_in": "r²SCAN", "starting_structure": "a calculated one from the Materials Project"}, "ground_state": {"method": "r²SCAN", "program": "dft", "energy_above_hull_meV_per_atom": 15, "magnetic_order": "ferromagnetic"}, "notes_on_the_results": {"notes": ["By Löwdin's projections, Co's d orbitals hold 7.82 electrons, and dxy + dx²−y² − (dxz + dyz)/2 − dz² is −0.12, with z along the axis of Vzz. These counts move charge from anions to cations, so they compare only between sites with like neighbours, and to about 0.03 electron. A positive imbalance makes Vzz more positive, but uneven p orbitals, which aren't counted, often outweigh it.", "At Ru, S1 and S2, a coarser mesh of k-points may change the gradient by up to a quarter, or by 0.04 × 10²¹ V/m² where it is small."]}, "run_times": {"this_property": ["r²SCAN single point with electric field gradients, 2 runs (12 atoms, spin-polarised): 40 s (500 k-points) and 93 s (1,024 k-points) on 16 vCPUs (AMD EPYC).", "r²SCAN single point (12 atoms, 560 k-points, spin-polarised): 71 s on 16 vCPUs (AMD EPYC).", "Together these used 54 vCPU-minutes."]}}